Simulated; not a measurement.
{"formula": "GeSe", "space_group": "R-3m", "property": "lattice thermal conductivity", "of": {"temperature_K": 300}, "method": {"name": "the phonons' Boltzmann equation with three-phonon, four-phonon and isotope scattering but none by electrons, and wave-like tunnelling between branches, on forces from r²SCAN+rVV10", "program": "The DFT code, phono3py 4.13 and FourPhonon 1.3, with our own scripts for the force constants", "known_error": "In our test of r²SCAN+rVV10 near 300 K on 14 crystals of layers or chains, and none of molecules, it was typically a factor of 1.4 from the measured value, and mostly too high. None of those was a metal or a magnet, or held hydrogen."}, "notes": ["The conductivity is a mean over directions, for the perfect lattice as it is at 0 K, whether or not that survives to this temperature.", "The force constants were fitted to the forces in 108 randomly displaced supercells, without the long-range forces of Born charges, which need a gap.", "Across weak bonds the value is the least sure: in three layered crystals, other random supercells moved it by 11 to 24%, and the ratio of the best direction to the worst by up to 37%.", "The strongest bonds set the cubic forces' share, which says little of a loosely held atom.", "The carriers' medians are weighted by the heat that each mode carries, and that of the free path needn't be the product of the other two. These medians follow whichever modes still carry the heat, so more scattering can raise them.", "The carriers' speed along a direction is only its part that way, and the figures that name no direction are of the mean.", "Branches are counted from the lowest at each wavevector.", "The phonons' mesh has 3,969 wavevectors, and a listed mode's share of the heat is that of all its equivalent wavevectors together. The modes nearest Γ also stand for the longer waves that the mesh misses, so their shares, and those of the lowest frequencies, depend on the mesh.", "Tunnelling between branches is in the conductivity, and is left out of the shares of the heat and of the medians.", "The grains' walls are taken to scatter every phonon. The values by axis within one grain include tunnelling.", "The heat capacity and the diffusivity too are the vibrations' alone.", "The supercells' electrons are smeared by 0.2 eV, which weakens any anomaly that comes from the Fermi surface.", "Wavevectors q are in the reciprocal axes of the conventional cell."], "caution": "Some of these results are doubtful; see the notes after them.", "values": {"conductivity_W_per_m_K": 5.9, "conductivity_by_axis_W_per_m_K": {"a": 8.2, "b": 8.2, "c": 1.2}, "isotopically_pure_conductivity_W_per_m_K": 6.0, "conductivity_in_100_nm_grains_W_per_m_K": 4.0, "conductivity_by_axis_within_one_100_nm_grain_W_per_m_K": {"a": 5.7, "b": 5.7, "c": 0.5}, "frequency_below_which_heat_is_carried_in_100_nm_grains_cm-1": {"50%": 63, "90%": 112}, "percent_of_heat_by_the_lowest_three_branches_in_100_nm_grains": 77, "lattice_thermal_diffusivity_mm2_per_s": 3.5, "isochoric_heat_capacity_MJ_per_m3_K": 1.67, "heat_carriers": {"median_free_path_nm": 35, "median_speed_km_per_s": 2.0, "median_lifetime_ps": 16, "percent_of_heat_capacity_that_carries_half_the_heat": 2.5}, "heat_carriers_along_the_best_direction": {"median_speed_km_per_s": 1.7, "median_lifetime_ps": 14, "percent_of_heat_capacity_that_carries_half_the_heat": 1.9}, "heat_carriers_along_the_worst_direction": {"median_speed_km_per_s": 1.3, "median_lifetime_ps": 66, "percent_of_heat_capacity_that_carries_half_the_heat": 0.06}, "frequency_below_which_heat_is_carried_cm-1": {"50%": 47, "90%": 102}, "percent_of_heat_by_frequency_cm-1": {"0 to 20": 12, "20 to 40": 30, "40 to 60": 20, "60 to 80": 13, "80 to 100": 15, "100 to 120": 5, "120 to 140": 0, "140 to 160": 1, "over 160": 5}, "percent_of_heat_by_branch": {"1": 32, "2": 26, "3": 25, "4": 3, "5": 4, "6": 4, "7 to 12": 5}, "modes_that_carry_the_most_heat": [{"branch": 3, "at": "q = (1/21, 0, 0)", "equivalent_wavevectors": 6, "frequency_cm-1": 22, "speed_km_per_s": 4.4, "lifetime_ps": 60, "percent_of_heat": 2.4}, {"branch": 2, "at": "q = (1/21, 0, 0)", "equivalent_wavevectors": 6, "frequency_cm-1": 14, "speed_km_per_s": 2.8, "lifetime_ps": 120, "percent_of_heat": 2.0}, {"branch": 3, "at": "q = (0, 1/21, 1/3)", "equivalent_wavevectors": 6, "frequency_cm-1": 23, "speed_km_per_s": 4.1, "lifetime_ps": 56, "percent_of_heat": 1.7}, {"branch": 3, "at": "q = (1/21, 0, 1/3)", "equivalent_wavevectors": 6, "frequency_cm-1": 23, "speed_km_per_s": 4.2, "lifetime_ps": 51, "percent_of_heat": 1.6}, {"branch": 3, "at": "q = (1/21, 1/21, 1/3)", "equivalent_wavevectors": 12, "frequency_cm-1": 38, "speed_km_per_s": 4.0, "lifetime_ps": 30, "percent_of_heat": 1.4}, {"branch": 2, "at": "q = (1/21, 0, 1/3)", "equivalent_wavevectors": 6, "frequency_cm-1": 15, "speed_km_per_s": 2.6, "lifetime_ps": 97, "percent_of_heat": 1.2}, {"branch": 1, "at": "q = (1/21, 0, 1/3)", "equivalent_wavevectors": 6, "frequency_cm-1": 13, "speed_km_per_s": 2.0, "lifetime_ps": 160, "percent_of_heat": 1.2}, {"branch": 1, "at": "q = (0, 1/21, 1/3)", "equivalent_wavevectors": 6, "frequency_cm-1": 13, "speed_km_per_s": 1.9, "lifetime_ps": 160, "percent_of_heat": 1.1}], "heat_capacity_weighted_anharmonic_linewidth_percent_of_frequency": 1.4, "cubic_forces_at_classical_thermal_displacements_percent_of_harmonic": 19, "four_phonon_percent_of_heat_carrying_phonons_scattering": 6, "tunnelling_percent_of_conductivity": 1}, "measured": ["Measured on GeSe (Pnma): thermal conductivity 2.2 W/(m K) (polycrystal, 300 K).", "Measured on GeSe (Pnma): thermal conductivity 1.8 W/(m K) (polycrystal, 300 K).", "Measured on GeSe (Pnma): thermal conductivity 1.57 W/(m K) (polycrystal, 94% dense, 300 K, laser flash).", "Measured on GeSe (Pnma): thermal conductivity 2.5 W/(m K) (300 K)."], "structure": {"cell": {"a": 3.75, "c": 23.481}, "sites": [["Ge", "6c", 0, 0, 0.2079], ["Se", "6c", 0, 0, 0.4017]], "relaxed_in": "r²SCAN+rVV10", "starting_structure": "a calculated one from the Alexandria database"}, "ground_state": {"method": "r²SCAN+rVV10", "program": "dft", "energy_above_hull_meV_per_atom": 0, "magnetic_order": "none"}, "notes_on_the_results": {"notes": ["In r²SCAN+rVV10 the crystal has no gap, or one of under 0.1 eV. Heat that electrons carry, which is most of a good metal's, is left out, and so is their scattering of phonons. In our test, InAs, InSb and black phosphorus, whose calculated gaps are under 0.1 eV, came within 13% of their measured conductivities. Cu, TiC and θ-TaN came within 15% of the lattice's part in published calculations that have that scattering, but W was 4 times as high. Al was about 2 to 3.5 times as high as published even without it. TiN, HfN, TaC and NbC, which were checked for their high values, were 4 to 9 times as high as published lattice parts.", "The conductivity would be 7% higher without four-phonon scattering, and 3% lower in the relaxation-time approximation.", "Our own correction for the longest sound waves, which phono3py's mesh samples poorly, gives 6% of the conductivity.", "By the fitted force constants, the lowest optical mode at Γ is 69 cm⁻¹, moving the atoms mostly perpendicular to c, with 58% of its kinetic energy on Ge and 42% on Se; and the lowest mode of the waves that double the cell, at q = (0, 0, 3/2), is 19 cm⁻¹, moving the atoms mostly perpendicular to c, with 51% of its kinetic energy on Se and 49% on Ge. Under 40 cm⁻¹ the fit can be off by tens of cm⁻¹, and can hide a weak instability. A mode can be low because its atoms are heavy, so these shares needn't show which atom is held most loosely.", "A separate calculation of its harmonic spectrum, by frozen waves, found no imaginary mode at its own wavevectors.", "The remaining notes are on the crystal's structure and ground state.", "The ground state's bands, in r²SCAN+rVV10, touch or overlap only slightly, and that functional can close a real gap."]}, "run_times": {"this_property": ["Drawing of randomly displaced supercells: 1 s on 4 vCPUs (AMD EPYC).", "r²SCAN+rVV10 single point, 112 runs: from 9 s (16 atoms, 48 k-points) to 72 s (32 atoms, 72 k-points) on 16 vCPUs, summing to 36 min.", "phono3py and FourPhonon, phonon Boltzmann transport with three-phonon scattering and randomly sampled four-phonon processes, after a fit of force constants to given forces (4 atoms, 3,969 three-phonon q-points): 5.0 min on 16 vCPUs (AMD EPYC).", "Together these used 11 vCPU-hours."]}}